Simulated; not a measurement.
{"material": "amorphous SiO₂/largely crystalline HfO₂ with an oxide layer of 75% La and 25% Tl", "family": "dipole layers between amorphous silica and largely crystalline hafnia", "design": {"dopant": "Tl", "codopant": "La", "share": 75}, "added_cations_1e14_per_cm2": {"La": 5.44, "Tl": 1.81}, "method": "Learned potentials made this structure. NEP89 quenched the two films, and PET-MAD relaxed them, and then, with every mass set to 25 u, melted the middle of the stack at 5000 K, held it at 3200 K for 4.5 ps, cooled it to 1400 K in 9 ps and then to 100 K, and relaxed it. r²SCAN at 500 eV (PAW, Γ point, dipole correction) then relaxed it for up to 12 steps, towards 0.12 eV/Å. Atoms tagged 0 stayed where the potentials put them, and those tagged 2 moved as one body. The undoped stacks' and crystalline oxides' values were calculated beforehand in the DFT code, with the same PAW files. A threshold shift is the vacuum step of a blank, which is the same stack with a layer of HfO₂, less this stack's.", "check_against_measurements": "This method missed its check: for six elements, differences between mean shifts were 0.32 V off, where 0.25 was allowed and predicting no change gives 0.44. That supports a large change's direction, and not its size. The other quantities are unchecked. No measured shift was compared for Tl.", "limits": "There is no silicon channel, gate metal or fixed charge, and the layer was put at the interface by hand. The potentials have no explicit long-range electrostatics. PET-MAD's energies favour large dipoles more than r²SCAN's do, so it probably exaggerates differences between layers. The slab's free faces can set its gap. The melt's height is fixed by an assumed volume for each oxide, which the added thickness mostly repeats.", "note": "This is one small glass. Its step scatters from glass to glass by 0.6 to 1.2 V, depending on the layer, so only the mean of many is a prediction. A state's shares are as the DFT code divides it among the atoms, and another division would give other shares.", "zero_of_the_shifts": "The blank only adds HfO₂ to HfO₂, which should shift nothing, yet its vacuum step lies 0.26 ± 0.05 V from that of the stack with no layer, for an unknown cause. So the zero of these shifts is unsure by about that much, and those from the blank were mostly more negative than the measured ones.", "threshold_shift_of_all_cells_V": {"mean": -0.825, "standard_error": 0.069, "cells": 127, "mean_from_the_stack_with_no_layer": -0.556}, "r2SCAN": {"vacuum_step_hafnia_less_silica_eV": -0.136, "slab_gap_eV": 3.848, "highest_filled_state_shares": {"O": 0.65, "Si": 0.02, "Hf": 0.01, "Tl": 0.3, "La": 0.03}, "lowest_empty_state_shares": {"O": 0.42, "Si": 0.02, "Hf": 0.22, "Tl": 0.12, "La": 0.22}, "threshold_shift_V": -1.541, "largest_force_left_eV_per_angstrom": 0.057, "dopants": {"La": {"effective_coordination_number": 5.13, "oxygen_bond_angstrom": 2.412, "share_of_its_oxygens_on_Si": 0.29, "share_of_its_oxygens_on_Hf": 0.71}, "Tl": {"effective_coordination_number": 4.02, "oxygen_bond_angstrom": 2.663, "share_of_its_oxygens_on_Si": 0.7, "share_of_its_oxygens_on_Hf": 0.2}}, "Si_O_Si_bridges": 43, "oxygens_on_one_Si": 10, "O_O_bonds": 0}, "structure_from_the_learned_potentials": {"cell_angstrom": [10.5, 10.5, 29.0], "elements": "O O O O Si O O Si Si Si O O Si O O O O Si Si O O O O O Si Si O Si O O O O O Si Si Si O Si Si Si Si O O O O O O Si O O O O O O O O O O Si Si Si O O Si O O Si O O O Si O O O Hf O O Hf O O O Hf O O Hf O Hf Hf O O O O Hf Hf Hf O O O Hf Hf O O O O O O O Hf Hf Hf Hf O O Hf Hf O O O O Hf O O Hf Hf O Hf O Hf O O O Hf O O O O O O Hf O O O O O Tl O La O O O O O La O La O La Tl O La La O", "tags": "010010111110011101101110100110101000000001110010011010100001000001101110212112121222212221121112211222222211111112221111121121121212121222221211111111111111111111", "positions_angstrom": [[6.782, 2.084, 7.263], [9.698, 8.062, 10.358], [2.41, 1.189, 8.061], [6.141, 0.869, 5.024], [1.352, 5.825, 11.991], [6.708, 7.78, 6.292], [4.072, 5.831, 18.872], [9.389, 0.651, 11.758], [10.346, 4.978, 9.536], [3.785, 9.366, 16.392], [2.21, 2.925, 11.7], [4.824, 8.987, 5.145], [7.979, 6.825, 6.71], [5.299, 0.325, 12.31], [4.839, 6.194, 9.574], [0.967, 5.728, 10.398], [10.348, 5.186, 7.945], [2.385, 0.393, 9.461], [8.554, 7.199, 9.606], [9.706, 1.882, 7.666], [1.183, 1.09, 10.252], [6.402, 6.975, 15.533], [8.887, 5.61, 9.95], [5.014, 4.557, 7.461], [5.106, 10.399, 10.766], [10.426, 5.354, 6.33], [1.465, 5.712, 5.878], [0.823, 2.468, 11.012], [2.132, 9.344, 9.098], [2.702, 5.34, 8.156], [0.008, 3.43, 10.0], [10.083, 3.88, 5.774], [10.334, 1.969, 12.219], [9.359, 0.531, 8.5], [7.016, 2.098, 5.651], [4.957, 0.007, 5.752], [5.346, 5.989, 5.202], [6.513, 0.741, 8.12], [1.21, 9.049, 7.784], [5.143, 7.518, 5.812], [9.977, 2.309, 6.12], [7.084, 7.51, 10.074], [10.297, 9.827, 12.152], [0.544, 4.795, 12.949], [9.336, 6.486, 5.835], [7.905, 10.429, 8.139], [3.594, 0.48, 10.502], [2.366, 6.455, 7.029], [0.948, 1.643, 5.785], [5.012, 8.778, 10.597], [6.02, 0.758, 9.685], [7.331, 5.355, 6.899], [0.998, 7.404, 12.309], [8.602, 1.874, 5.311], [3.915, 3.805, 9.942], [1.222, 7.476, 7.574], [6.362, 3.542, 5.25], [3.753, 7.246, 6.675], [2.174, 0.802, 6.465], [5.598, 7.216, 10.653], [5.979, 4.816, 6.18], [10.334, 9.829, 8.059], [5.356, 10.391, 7.349], [4.13, 4.898, 8.777], [1.809, 9.721, 6.436], [2.938, 5.391, 11.993], [3.538, 3.918, 11.568], [3.577, 0.885, 5.644], [9.196, 0.79, 10.12], [5.81, 6.628, 12.119], [10.098, 8.204, 11.953], [8.545, 7.534, 8.03], [7.579, 5.623, 22.15], [0.39, 7.019, 18.055], [2.327, 6.742, 22.446], [9.208, 9.167, 19.568], [4.158, 9.817, 19.383], [9.329, 1.49, 22.448], [9.284, 6.717, 20.366], [7.576, 8.149, 21.958], [4.082, 1.854, 18.36], [4.077, 4.158, 23.546], [4.069, 2.902, 21.963], [5.827, 8.115, 23.909], [2.326, 1.493, 22.448], [1.113, 9.649, 18.992], [5.829, 6.741, 22.441], [4.076, 9.408, 23.544], [2.33, 5.308, 23.976], [1.082, 1.855, 18.07], [4.268, 1.832, 15.012], [0.574, 8.148, 21.96], [7.698, 7.853, 19.818], [2.518, 0.454, 18.917], [3.947, 3.765, 19.337], [5.83, 5.307, 23.97], [0.575, 2.899, 21.965], [8.562, 9.422, 16.32], [6.953, 8.495, 16.726], [5.828, 1.491, 22.446], [9.328, 2.863, 23.918], [2.325, 8.115, 23.916], [5.827, 0.055, 23.973], [2.328, 0.057, 23.974], [4.077, 0.376, 22.154], [7.577, 2.899, 21.962], [1.636, 1.791, 14.653], [0.344, 3.426, 14.488], [5.732, 0.544, 18.57], [0.537, 2.933, 19.727], [4.054, 7.755, 19.668], [6.026, 4.005, 19.265], [1.696, 4.017, 15.803], [0.577, 9.404, 23.545], [7.578, 9.403, 23.543], [9.328, 0.054, 23.975], [7.374, 6.961, 18.017], [2.27, 7.189, 20.293], [5.825, 7.146, 20.355], [7.594, 2.806, 19.789], [6.805, 9.372, 18.69], [7.578, 0.374, 22.156], [2.878, 2.323, 16.29], [8.681, 3.557, 16.649], [9.326, 8.112, 23.912], [0.361, 7.931, 19.761], [6.896, 3.806, 15.854], [7.579, 4.157, 23.543], [2.822, 0.142, 16.871], [9.326, 5.306, 23.972], [4.717, 3.33, 12.437], [0.578, 4.156, 23.549], [2.209, 1.791, 20.366], [5.826, 2.866, 23.914], [9.581, 4.783, 15.444], [0.578, 0.372, 22.155], [0.579, 5.621, 22.156], [2.326, 2.866, 23.92], [9.329, 6.74, 22.443], [4.069, 8.151, 21.96], [9.37, 1.728, 20.289], [4.076, 5.625, 22.155], [8.026, 0.75, 12.555], [7.438, 1.67, 18.061], [7.042, 3.587, 10.536], [6.085, 1.457, 20.305], [7.531, 5.932, 13.644], [1.935, 4.313, 19.344], [3.483, 9.211, 14.829], [3.802, 3.97, 17.261], [8.898, 7.637, 12.839], [9.552, 2.164, 15.662], [5.784, 5.394, 17.165], [5.354, 9.9, 16.653], [2.033, 5.848, 17.367], [9.228, 3.708, 18.668], [6.395, 2.272, 13.77], [6.997, 9.288, 13.564], [3.642, 8.025, 17.378], [9.558, 0.197, 17.882], [3.073, 0.48, 13.444], [7.587, 3.869, 12.869]]}, "structure_after_r2SCAN": {"cell_angstrom": [10.5, 10.5, 29.0], "elements": "O O O O Si O O Si Si Si O O Si O O O O Si Si O O O O O Si Si O Si O O O O O Si Si Si O Si Si Si Si O O O O O O Si O O O O O O O O O O Si Si Si O O Si O O Si O O O Si O O O Hf O O Hf O O O Hf O O Hf O Hf Hf O O O O Hf Hf Hf O O O Hf Hf O O O O O O O Hf Hf Hf Hf O O Hf Hf O O O O Hf O O Hf Hf O Hf O Hf O O O Hf O O O O O O Hf O O O O O Tl O La O O O O O La O La O La Tl O La La O", "tags": "010010111110011101101110100110101000000001110010011010100001000001101110212112121222212221121112211222222211111112221111121121121212121222221211111111111111111111", "positions_angstrom": [[6.782, 2.084, 7.263], [9.674, 8.141, 10.342], [2.41, 1.189, 8.061], [6.141, 0.869, 5.024], [1.3, 5.879, 11.906], [6.708, 7.78, 6.292], [3.581, 5.927, 18.488], [9.345, 0.675, 11.731], [10.344, 5.035, 9.529], [3.41, 9.422, 15.996], [2.211, 2.948, 11.682], [4.824, 8.987, 5.145], [7.979, 6.825, 6.71], [5.201, 0.42, 12.268], [4.821, 6.241, 9.488], [0.994, 5.832, 10.296], [10.348, 5.186, 7.945], [2.353, 0.398, 9.45], [8.543, 7.25, 9.614], [9.706, 1.882, 7.666], [1.18, 1.113, 10.271], [6.057, 7.118, 15.143], [8.893, 5.667, 9.963], [5.014, 4.557, 7.461], [5.078, 10.428, 10.748], [10.426, 5.354, 6.33], [1.465, 5.712, 5.878], [0.818, 2.522, 10.977], [2.113, 9.346, 9.106], [2.702, 5.34, 8.156], [0.04, 3.483, 9.955], [10.083, 3.88, 5.774], [10.27, 2.034, 12.142], [9.359, 0.531, 8.5], [7.016, 2.098, 5.651], [4.957, 0.007, 5.752], [5.346, 5.989, 5.202], [6.513, 0.741, 8.12], [1.21, 9.049, 7.784], [5.143, 7.518, 5.812], [9.977, 2.309, 6.12], [7.064, 7.585, 10.04], [10.28, 9.871, 12.149], [0.386, 4.816, 12.708], [9.336, 6.486, 5.835], [7.905, 10.429, 8.139], [3.577, 0.503, 10.447], [2.366, 6.455, 7.029], [0.948, 1.643, 5.785], [4.985, 8.802, 10.589], [6.014, 0.765, 9.676], [7.331, 5.355, 6.899], [0.99, 7.453, 12.263], [8.602, 1.874, 5.311], [3.873, 3.824, 9.932], [1.222, 7.476, 7.574], [6.362, 3.542, 5.25], [3.753, 7.246, 6.675], [2.174, 0.802, 6.465], [5.575, 7.232, 10.585], [5.979, 4.816, 6.18], [10.334, 9.829, 8.059], [5.356, 10.391, 7.349], [4.13, 4.898, 8.777], [1.809, 9.721, 6.436], [2.878, 5.429, 11.987], [3.519, 3.982, 11.556], [3.577, 0.885, 5.644], [9.199, 0.811, 10.097], [5.78, 6.535, 11.991], [10.075, 8.24, 11.943], [8.545, 7.534, 8.03], [7.088, 5.759, 21.702], [-0.085, 7.069, 17.615], [1.836, 6.878, 21.999], [8.802, 9.297, 19.19], [3.738, 9.936, 18.925], [8.838, 1.627, 22.0], [8.788, 6.846, 19.924], [7.086, 8.286, 21.51], [3.595, 1.973, 17.929], [3.586, 4.295, 23.099], [3.578, 3.038, 21.516], [5.336, 8.251, 23.462], [1.836, 1.63, 22.0], [0.694, 9.682, 18.493], [5.338, 6.877, 21.994], [3.585, 9.544, 23.097], [1.839, 5.444, 23.528], [0.599, 1.901, 17.653], [3.932, 1.912, 14.689], [0.083, 8.285, 21.512], [7.238, 8.034, 19.406], [2.056, 0.525, 18.481], [3.508, 3.905, 18.908], [5.339, 5.443, 23.522], [0.084, 3.036, 21.518], [8.146, 9.537, 15.862], [6.551, 8.632, 16.34], [5.337, 1.628, 21.998], [8.837, 3.0, 23.47], [1.834, 8.252, 23.468], [5.336, 0.192, 23.525], [1.837, 0.194, 23.526], [3.586, 0.513, 21.706], [7.086, 3.035, 21.514], [1.251, 1.788, 14.378], [-0.083, 3.377, 14.154], [5.285, 0.7, 18.121], [0.09, 3.014, 19.315], [3.574, 7.871, 19.233], [5.586, 4.167, 18.826], [1.275, 4.025, 15.449], [0.086, 9.54, 23.097], [7.087, 9.54, 23.095], [8.837, 0.19, 23.527], [6.933, 7.115, 17.632], [1.791, 7.298, 19.86], [5.349, 7.31, 19.903], [7.124, 2.962, 19.374], [6.461, 9.604, 18.258], [7.087, 0.51, 21.708], [2.515, 2.41, 15.932], [8.276, 3.676, 16.349], [8.836, 8.249, 23.465], [-0.097, 8.006, 19.312], [6.559, 4.08, 15.488], [7.088, 4.294, 23.095], [2.434, 0.183, 16.452], [8.835, 5.443, 23.524], [4.772, 3.483, 12.365], [0.087, 4.292, 23.101], [1.718, 1.847, 19.939], [5.335, 3.003, 23.466], [9.266, 4.857, 15.162], [0.087, 0.509, 21.707], [0.088, 5.758, 21.708], [1.835, 3.002, 23.472], [8.838, 6.876, 21.995], [3.578, 8.288, 21.512], [8.877, 1.839, 19.844], [3.586, 5.761, 21.707], [7.969, 0.771, 12.481], [6.968, 1.889, 17.582], [7.034, 3.634, 10.514], [5.612, 1.61, 19.851], [7.462, 5.859, 13.565], [1.479, 4.373, 18.874], [3.132, 9.189, 14.443], [3.414, 4.102, 16.827], [8.897, 7.606, 12.798], [9.034, 2.231, 15.322], [5.286, 5.602, 16.758], [4.96, 10.016, 16.225], [1.544, 5.911, 16.903], [8.805, 3.863, 18.324], [6.284, 2.23, 13.679], [6.899, 9.165, 13.245], [3.314, 8.08, 16.976], [9.104, 0.309, 17.493], [2.774, 0.523, 13.175], [7.732, 3.745, 12.805]]}, "run_times": ["melt and quench of 2 cells with the learned potential PET-MAD, 64 runs (162 atoms): 4,202 to 8,250 s each on 4 vCPUs (AMD EPYC).", "r²SCAN relaxation, 127 runs (162 atoms): 141 to 1,299 s each on 16 vCPUs (AMD EPYC, Intel Xeon).", "HSE06 single point, 4 runs (162 atoms): 503 to 770 s each on 16 vCPUs (AMD EPYC, Intel Xeon)."]}